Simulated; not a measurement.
{"material": "Ir₂Si on 6H-SiC(000-1)", "family": "contacts to silicon carbide", "design": {"semiconductor": "6H-SiC", "face": "(000-1)", "contact": "Ir2Si"}, "name": "Ir₂Si on 6H-SiC(000-1)", "semiconductor": "6H-SiC", "semiconductor_face": "(000-1)", "contact": "Ir2Si", "contact_structure": "Co₂Si type", "contact_space_group": "Pnma", "spin": "none, so any magnetic order is left out", "terminating_element": null, "segregated_element": null, "method": "Periodic cells of alternating semiconductor and contact, each with two interfaces and its own orientation of the contact, which takes the strain. The learned potential PET-MAD chose each cell's endings and arrangement. Our DFT code then relaxed all but the semiconductor's middle in r²SCAN (PAW, 480 eV). A barrier joins r²SCAN's Fermi level to the bulk's HSE06 band edges through the electrostatic potential in that middle, with spin–orbit coupling in the valence edge. It is the named face's, and the interface energy is the mean of that face's and the opposite one's. The interface energy is against the bulk semiconductor and the strained contact, whose strain energy is the learned potential's, at the chemical potentials given, which are in the middle of any range that is left free, and against the pure element for any added atoms. That with no reservoir has each cell at the potentials that favour it least, of those that the two crystals allow. A relaxation has settled once its forces are under 0.12 eV/Å and the next step promises under 0.03 eV, or once they are under 0.35 eV/Å and two steps have gained under 0.03 eV.", "check_against_measurements": {"summary": "This method failed its comparison with measurements on such contacts. Against 8 published barriers of cleanly laid or reacted contacts on bare 6H-SiC, it was 0.39 eV off (root mean square), and 0.18 eV too high on average. Seven more, on oxygen-covered 3C-SiC, were 0.71 eV too low. Over all 15, the difference between two contacts was 0.51 eV off, which is worse than the 0.41 eV of predicting none, and had the right sign in only 12 of 23 pairs that differ by 0.2 eV or more. Most compounds, and interface energies, are unchecked. The calculated gaps are 0.11 to 0.14 eV under the measured ones in Hara's thesis (Kyoto University). So these values are this method's, and aren't known to be a real contact's.", "properties": {}}, "notes": ["on this polar face the barrier is rough, as the potential's slope in the semiconductor's middle is followed in a straight line to the face", "every interface is clean and at 0 K; the search lets the outer 3 to 4 Å of each crystal mix, which for a reactive metal can take up most or all of the contact, as that may be only 11 Å thick", "the search is short and can miss the lowest arrangement, and the barriers have no image lowering or band bending", "the k-mesh is shifted to leave out the zone's centre, so states at a band's very edge aren't sampled; a negative barrier means that the Fermi level lies in the band, and its size is rough", "VASP supplied the band edges' small steps from the k-mesh to the true extrema, and the spin–orbit shift", "the search could add or remove outer atoms, so the element that meets the contact needn't be the one that usually ends this face"], "electron_barrier_eV": 1.16, "hole_barrier_eV": 1.75, "hse06_band_gap_eV": 2.91, "interface_energy_J_per_m2": 1.1, "interface_energy_with_no_reservoir_J_per_m2": 1.51, "values_are": "means over the cells", "cells_without_a_result": 0, "barrier_standard_error_eV": 0.19, "barrier_standard_error_is": "from the 0.27 eV by which such a contact's cells usually scatter", "chemical_potentials_against_the_elements_eV": {"Si": -0.36, "C": -0.36, "Ir": -0.56}, "cells": [{"contact_face": "(001)", "contact_strains_percent": [3.0, 0.9], "area_angstrom2": 65.6, "formula": "C64Ir57Si103", "electron_barrier_eV": 1.19, "hole_barrier_eV": 1.72, "interface_energy_J_per_m2": 1.18, "rough_electron_barrier_at_the_opposite_face_eV": 1.34, "k_mesh": [6, 2, 1], "largest_force_eV_per_angstrom": 0.065, "relaxation_settled": true, "thickest_mixed_layer_angstrom": 0.0, "contact_atoms": 87, "contact_atoms_over_3.6_angstrom_from_the_semiconductors": 68, "structure_from_the_learned_potential": {"lattice_angstrom": [[4.615, 2.664, 0.0], [-6.153, 10.658, 0.0], [-1.314, -0.766, 40.954]], "species": ["Ir", "Ir", "Ir", "Ir", "Ir", "Ir", "Si", "Si", "Si", "Ir", "Ir", "Ir", "Ir", "Ir", "Si", "Ir", "Si", "Si", "Si", "Si", "Si", "Si", "Si", "Si", "Si", "Si", "Si", "C", "C", "C", "C", "C", "C", "C", "C", "Si", "Si", "Si", "Si", "Si", "Si", "Si", "Si", "C", "C", "C", "C", "C", "C", "C", "C", "Si", "Si", "Si", "Si", "Si", "Si", "Si", "Si", "C", "C", "C", "C", "C", "C", "C", "C", "Si", "Si", "Si", "Si", "Si", "Si", "Si", "Si", "C", "C", "C", "C", "C", "C", "C", "C", "Si", "Si", "Si", "Si", "Si", "Si", "Si", "Si", "C", "C", "C", "C", "C", "C", "C", "C", "Si", "Si", "Si", "Si", "Si", "Si", "Si", "Si", "C", "C", "C", "C", "C", "C", "C", "C", "Si", "Si", "Si", "Si", "Si", "Si", "Si", "Si", "C", "C", "C", "C", "C", "C", "C", "C", "Si", "Si", "Si", "Si", "Si", "Si", "Si", "Si", "C", "C", "C", "C", "C", "C", "C", "C", "Si", "Si", "Si", "Si", "Si", "Si", "Si", "Si", "Ir", "Ir", "Ir", "Ir", "Si", "Si", "Ir", "Ir", "Si", "Ir", "Ir", "Ir", "Si", "Si", "Si", "Ir", "Ir", "Ir", "Ir", "Ir", "Ir", "Si", "Si", "Si", "Ir", "Ir", "Ir", "Ir", "Ir", "Ir", "Si", "Si", "Si", "Ir", "Ir", "Ir", "Ir", "Ir", "Ir", "Si", "Si", "Si", "Ir", "Ir", "Ir", "Ir", "Ir", "Ir", "Si", "Si", "Si", "Ir", "Ir", "Ir", "Ir", "Ir", "Ir", "Si", "Si", "Si", "Ir", "Ir", "Ir", "Ir", "Ir", "Ir", "Si", "Si", "Si"], "cartesian_positions_angstrom": [[-3.54, 6.312, -15.55], [-5.534, 9.766, -15.552], [-1.391, 2.751, -15.558], [0.871, 4.054, -14.799], [-1.141, 7.505, -14.718], [-3.302, 11.247, -14.721], [-4.0, 8.349, -14.358], [-1.173, 5.202, -13.981], [0.842, 1.715, -13.98], [1.395, 6.674, -13.935], [3.399, 3.203, -13.936], [-4.928, 10.01, -12.844], [-3.025, 6.715, -12.84], [-1.177, 9.981, -12.788], [1.787, 4.585, -12.668], [-0.785, 3.102, -12.62], [-2.618, 11.928, -12.556], [-0.208, 7.76, -12.554], [-3.047, 8.899, -12.1], [-1.461, 4.313, -10.493], [-0.072, 1.911, -10.491], [-4.743, 9.872, -10.468], [-3.054, 6.944, -10.465], [-1.409, 9.847, -10.42], [-3.095, 12.424, -10.347], [-0.02, 7.097, -10.346], [1.508, 4.424, -10.343], [-3.069, 8.887, -9.939], [1.473, 0.955, -9.79], [-1.516, 6.13, -9.788], [3.083, 3.563, -9.783], [1.548, 6.219, -9.783], [-1.539, 11.565, -9.697], [0.012, 8.874, -9.696], [0.021, 3.569, -9.639], [-3.082, 8.881, -7.952], [1.511, 0.912, -7.891], [-1.533, 6.184, -7.889], [3.081, 3.562, -7.876], [1.547, 6.218, -7.876], [-1.538, 11.555, -7.846], [0.006, 8.88, -7.846], [0.007, 3.559, -7.808], [-3.093, 10.651, -7.292], [-1.554, 7.985, -7.292], [-4.603, 8.002, -7.262], [-0.004, 0.01, -7.241], [1.544, 7.987, -7.24], [3.075, 5.329, -7.23], [0.009, 5.342, -7.226], [1.553, 2.667, -7.226], [-4.608, 7.998, -5.359], [-3.083, 10.65, -5.371], [-3.074, 5.328, -5.349], [-1.548, 7.992, -5.372], [-1.54, 2.664, -5.341], [0.004, 5.338, -5.341], [0.001, 0.004, -5.349], [1.547, 2.664, -5.341], [-1.542, 11.542, -4.733], [1.542, 0.884, -4.72], [-0.006, 8.881, -4.732], [-3.076, 8.882, -4.724], [1.542, 6.221, -4.711], [-1.54, 6.222, -4.72], [3.081, 3.553, -4.711], [0.002, 3.555, -4.717], [-1.538, 11.546, -2.831], [1.538, 0.888, -2.831], [0.0, 8.882, -2.831], [-3.077, 8.882, -2.831], [1.538, 6.217, -2.831], [-1.538, 6.217, -2.831], [3.077, 3.553, -2.831], [0.0, 3.553, -2.831], [-3.077, 12.434, -2.204], [0.0, 1.776, -2.204], [-1.538, 9.77, -2.204], [-4.615, 9.77, -2.204], [0.0, 7.105, -2.204], [-3.077, 7.105, -2.204], [1.538, 4.441, -2.204], [-1.538, 4.441, -2.204], [-3.077, 12.434, -0.317], [0.0, 1.776, -0.317], [-1.538, 9.77, -0.317], [-4.615, 9.77, -0.317], [0.0, 7.105, -0.317], [-3.077, 7.105, -0.317], [1.538, 4.441, -0.317], [-1.538, 4.441, -0.317], [-4.615, 7.993, 0.307], [-3.077, 10.658, 0.307], [-3.077, 5.329, 0.307], [-1.538, 7.993, 0.307], [-1.538, 2.664, 0.307], [0.0, 5.329, 0.307], [0.0, 0.0, 0.307], [1.538, 2.664, 0.307], [-4.615, 7.993, 2.2], [-3.077, 10.658, 2.2], [-3.077, 5.329, 2.2], [-1.538, 7.993, 2.2], [-1.538, 2.664, 2.2], [0.0, 5.329, 2.2], [0.0, 0.0, 2.2], [1.538, 2.664, 2.2], [-3.077, 12.434, 2.831], [0.0, 1.776, 2.831], [-1.538, 9.77, 2.831], [-4.615, 9.77, 2.831], [0.0, 7.105, 2.831], [-3.077, 7.105, 2.831], [1.538, 4.441, 2.831], [-1.538, 4.441, 2.831], [-3.078, 12.428, 4.713], [0.002, 1.779, 4.722], [-1.542, 9.766, 4.714], [-4.611, 9.774, 4.72], [-0.004, 7.104, 4.714], [-3.069, 7.103, 4.72], [1.536, 4.437, 4.708], [-1.535, 4.438, 4.723], [-1.529, 11.54, 5.334], [1.538, 0.894, 5.368], [0.002, 8.889, 5.335], [-3.082, 8.876, 5.36], [1.53, 6.212, 5.327], [-1.531, 6.21, 5.37], [3.071, 3.544, 5.326], [0.009, 3.556, 5.37], [3.064, 3.54, 7.2], [1.525, 6.208, 7.201], [-1.531, 11.541, 7.211], [0.002, 8.886, 7.212], [-3.078, 8.878, 7.259], [1.536, 0.896, 7.275], [-1.53, 6.206, 7.277], [0.006, 3.552, 7.276], [3.069, 5.321, 7.772], [4.602, 2.669, 7.82], [1.538, 7.975, 7.822], [-1.533, 8.004, 7.826], [-3.062, 10.652, 7.825], [-0.004, 10.653, 7.926], [0.007, 5.331, 7.94], [1.547, 2.663, 7.941], [2.82, 5.175, 9.596], [-1.832, 13.013, 9.652], [1.127, 7.902, 9.656], [-2.92, 10.931, 9.68], [-1.219, 7.993, 9.683], [-0.013, 10.655, 9.861], [0.402, 5.266, 9.853], [1.692, 3.035, 9.857], [-4.601, 10.286, 11.097], [-2.618, 6.865, 11.101], [-0.383, 3.333, 11.153], [-1.784, 9.631, 11.313], [-2.464, 4.487, 11.929], [-0.424, 0.95, 11.932], [0.027, 5.948, 12.129], [2.084, 2.38, 12.138], [-4.491, 8.066, 12.186], [-1.625, 12.066, 13.244], [0.41, 8.548, 13.245], [2.556, 5.028, 13.238], [-3.658, 10.868, 13.397], [-1.642, 7.384, 13.4], [0.496, 3.841, 13.457], [-1.68, 4.984, 14.173], [0.402, 1.373, 14.176], [-3.68, 8.529, 14.254], [0.634, 6.279, 14.887], [-1.442, 9.824, 14.912], [2.677, 2.736, 14.889], [2.72, 5.123, 15.668], [0.66, 8.677, 15.676], [-1.385, 12.22, 15.675], [0.19, 3.66, 15.856], [-1.851, 7.21, 15.886], [-3.908, 10.773, 15.885], [-2.298, 4.586, 16.963], [-4.328, 8.156, 17.016], [-0.252, 1.042, 16.963], [-0.197, 5.795, 17.153], [-2.234, 9.365, 17.168], [1.845, 2.257, 17.154], [1.886, 4.638, 17.918], [-0.155, 8.192, 17.927], [-2.209, 11.75, 17.927], [-0.422, 3.304, 18.653], [-2.459, 6.85, 18.662], [-4.522, 10.425, 18.662], [-2.508, 4.468, 19.419], [-4.553, 8.026, 19.437], [-0.458, 0.917, 19.42], [0.02, 5.922, 19.606], [-2.031, 9.481, 19.611], [2.066, 2.38, 19.606], [2.504, 4.996, 20.722], [0.451, 8.552, 20.717], [-1.597, 12.099, 20.716], [0.411, 3.787, 20.902], [-1.636, 7.341, 20.913], [-3.688, 10.895, 20.912], [-1.676, 4.954, 21.664], [-3.718, 8.507, 21.678], [0.381, 1.393, 21.664], [0.624, 6.293, 22.401], [-1.406, 9.843, 22.431], [2.688, 2.718, 22.401], [2.721, 5.121, 23.158], [0.66, 8.683, 23.172], [-1.376, 12.213, 23.17], [0.201, 3.664, 23.343], [-1.87, 7.204, 23.367], [-3.921, 10.758, 23.367], [-2.29, 4.591, 24.448], [-4.29, 8.177, 24.54], [-0.242, 1.045, 24.447], [-0.207, 5.773, 24.629], [-2.266, 9.344, 24.667], [1.824, 2.258, 24.628]]}, "structure_relaxed_in_r2scan": {"lattice_angstrom": [[4.615, 2.664, 0.0], [-6.153, 10.658, 0.0], [-1.319, -0.764, 40.985]], "species": ["Ir", "Ir", "Ir", "Ir", "Ir", "Ir", "Si", "Si", "Si", "Ir", "Ir", "Ir", "Ir", "Ir", "Si", "Ir", "Si", "Si", "Si", "Si", "Si", "Si", "Si", "Si", "Si", "Si", "Si", "C", "C", "C", "C", "C", "C", "C", "C", "Si", "Si", "Si", "Si", "Si", "Si", "Si", "Si", "C", "C", "C", "C", "C", "C", "C", "C", "Si", "Si", "Si", "Si", "Si", "Si", "Si", "Si", "C", "C", "C", "C", "C", "C", "C", "C", "Si", "Si", "Si", "Si", "Si", "Si", "Si", "Si", "C", "C", "C", "C", "C", "C", "C", "C", "Si", "Si", "Si", "Si", "Si", "Si", "Si", "Si", "C", "C", "C", "C", "C", "C", "C", "C", "Si", "Si", "Si", "Si", "Si", "Si", "Si", "Si", "C", "C", "C", "C", "C", "C", "C", "C", "Si", "Si", "Si", "Si", "Si", "Si", "Si", "Si", "C", "C", "C", "C", "C", "C", "C", "C", "Si", "Si", "Si", "Si", "Si", "Si", "Si", "Si", "C", "C", "C", "C", "C", "C", "C", "C", "Si", "Si", "Si", "Si", "Si", "Si", "Si", "Si", "Ir", "Ir", "Ir", "Ir", "Si", "Si", "Ir", "Ir", "Si", "Ir", "Ir", "Ir", "Si", "Si", "Si", "Ir", "Ir", "Ir", "Ir", "Ir", "Ir", "Si", "Si", "Si", "Ir", "Ir", "Ir", "Ir", "Ir", "Ir", "Si", "Si", "Si", "Ir", "Ir", "Ir", "Ir", "Ir", "Ir", "Si", "Si", "Si", "Ir", "Ir", "Ir", "Ir", "Ir", "Ir", "Si", "Si", "Si", "Ir", "Ir", "Ir", "Ir", "Ir", "Ir", "Si", "Si", "Si", "Ir", "Ir", "Ir", "Ir", "Ir", "Ir", "Si", "Si", "Si"], "cartesian_positions_angstrom": [[-3.53, 6.316, -15.574], [-5.525, 9.773, -15.574], [-1.393, 2.749, -15.595], [0.903, 4.075, -14.78], [-1.129, 7.519, -14.683], [-3.284, 11.252, -14.683], [-3.964, 8.37, -14.372], [-1.154, 5.19, -14.067], [0.84, 1.736, -14.068], [1.436, 6.695, -13.955], [3.438, 3.226, -13.955], [-4.907, 10.001, -12.851], [-3.023, 6.737, -12.851], [-1.151, 9.994, -12.806], [1.811, 4.599, -12.663], [-0.786, 3.1, -12.641], [-2.578, 11.977, -12.552], [-0.148, 7.767, -12.552], [-3.032, 8.908, -12.08], [-1.465, 4.301, -10.484], [-0.085, 1.91, -10.484], [-4.743, 9.869, -10.464], [-3.055, 6.945, -10.464], [-1.416, 9.84, -10.405], [-3.098, 12.416, -10.341], [-0.027, 7.096, -10.341], [1.501, 4.42, -10.338], [-3.079, 8.881, -9.929], [1.47, 0.948, -9.788], [-1.521, 6.128, -9.788], [3.077, 3.558, -9.781], [1.543, 6.215, -9.781], [-1.539, 11.56, -9.693], [0.012, 8.874, -9.693], [0.018, 3.564, -9.632], [-3.082, 8.879, -7.936], [1.508, 0.91, -7.888], [-1.535, 6.181, -7.888], [3.081, 3.557, -7.876], [1.544, 6.219, -7.876], [-1.537, 11.552, -7.845], [0.005, 8.881, -7.845], [0.009, 3.558, -7.804], [-3.093, 10.65, -7.283], [-1.553, 7.984, -7.284], [-4.605, 7.999, -7.25], [-0.005, 0.005, -7.234], [1.54, 7.987, -7.234], [3.074, 5.327, -7.231], [0.007, 5.341, -7.22], [1.552, 2.666, -7.221], [-4.609, 7.997, -5.356], [-3.085, 10.651, -5.368], [-3.075, 5.325, -5.347], [-1.549, 7.99, -5.368], [-1.543, 2.662, -5.342], [0.001, 5.336, -5.34], [-0.002, 0.004, -5.347], [1.545, 2.662, -5.34], [-1.542, 11.542, -4.729], [1.54, 0.884, -4.717], [-0.006, 8.88, -4.729], [-3.077, 8.882, -4.722], [1.539, 6.218, -4.709], [-1.541, 6.22, -4.717], [3.078, 3.553, -4.709], [0.0, 3.553, -4.715], [-1.538, 11.546, -2.831], [1.538, 0.888, -2.831], [0.0, 8.882, -2.831], [-3.077, 8.882, -2.831], [1.538, 6.217, -2.831], [-1.538, 6.217, -2.831], [3.077, 3.553, -2.831], [0.0, 3.553, -2.831], [-3.077, 12.434, -2.204], [0.0, 1.776, -2.204], [-1.538, 9.77, -2.204], [-4.615, 9.77, -2.204], [0.0, 7.105, -2.204], [-3.077, 7.105, -2.204], [1.538, 4.441, -2.204], [-1.538, 4.441, -2.204], [-3.077, 12.434, -0.317], [0.0, 1.776, -0.317], [-1.538, 9.77, -0.317], [-4.615, 9.77, -0.317], [0.0, 7.105, -0.317], [-3.077, 7.105, -0.317], [1.538, 4.441, -0.317], [-1.538, 4.441, -0.317], [-4.615, 7.993, 0.307], [-3.077, 10.658, 0.307], [-3.077, 5.329, 0.307], [-1.538, 7.993, 0.307], [-1.538, 2.664, 0.307], [0.0, 5.329, 0.307], [0.0, 0.0, 0.307], [1.538, 2.664, 0.307], [-4.615, 7.993, 2.2], [-3.077, 10.658, 2.2], [-3.077, 5.329, 2.2], [-1.538, 7.993, 2.2], [-1.538, 2.664, 2.2], [0.0, 5.329, 2.2], [0.0, 0.0, 2.2], [1.538, 2.664, 2.2], [-3.077, 12.434, 2.831], [0.0, 1.776, 2.831], [-1.538, 9.77, 2.831], [-4.615, 9.77, 2.831], [0.0, 7.105, 2.831], [-3.077, 7.105, 2.831], [1.538, 4.441, 2.831], [-1.538, 4.441, 2.831], [-3.08, 12.429, 4.713], [-0.0, 1.777, 4.726], [-1.542, 9.767, 4.714], [-4.611, 9.774, 4.72], [-0.005, 7.104, 4.714], [-3.07, 7.105, 4.721], [1.531, 4.436, 4.709], [-1.537, 4.439, 4.727], [-1.529, 11.541, 5.33], [1.538, 0.895, 5.363], [0.001, 8.891, 5.331], [-3.082, 8.877, 5.357], [1.526, 6.211, 5.325], [-1.531, 6.213, 5.366], [3.066, 3.543, 5.322], [0.005, 3.555, 5.369], [3.057, 3.538, 7.195], [1.518, 6.205, 7.199], [-1.538, 11.54, 7.204], [-0.004, 8.883, 7.206], [-3.078, 8.88, 7.256], [1.533, 0.893, 7.269], [-1.534, 6.208, 7.273], [-0.005, 3.548, 7.278], [3.058, 5.315, 7.772], [4.598, 2.667, 7.804], [1.533, 7.974, 7.812], [-1.537, 8.006, 7.829], [-3.065, 10.652, 7.828], [-0.005, 10.655, 7.92], [-0.001, 5.327, 7.939], [1.537, 2.66, 7.937], [2.82, 5.163, 9.599], [-1.826, 13.026, 9.63], [1.13, 7.91, 9.637], [-2.921, 10.946, 9.677], [-1.214, 7.995, 9.679], [0.011, 10.666, 9.847], [0.377, 5.274, 9.861], [1.689, 2.999, 9.864], [-4.6, 10.294, 11.089], [-2.614, 6.868, 11.093], [-0.387, 3.33, 11.16], [-1.752, 9.656, 11.301], [-2.477, 4.49, 11.962], [-0.431, 0.937, 11.97], [0.019, 5.959, 12.136], [2.086, 2.366, 12.147], [-4.477, 8.076, 12.184], [-1.606, 12.07, 13.261], [0.421, 8.564, 13.26], [2.568, 5.036, 13.246], [-3.648, 10.873, 13.394], [-1.634, 7.392, 13.396], [0.511, 3.851, 13.433], [-1.678, 4.989, 14.185], [0.402, 1.379, 14.191], [-3.695, 8.525, 14.263], [0.647, 6.285, 14.907], [-1.442, 9.825, 14.907], [2.688, 2.746, 14.909], [2.737, 5.132, 15.667], [0.678, 8.674, 15.678], [-1.379, 12.236, 15.678], [0.193, 3.664, 15.847], [-1.84, 7.21, 15.882], [-3.905, 10.787, 15.883], [-2.285, 4.594, 16.986], [-4.334, 8.154, 17.007], [-0.241, 1.052, 16.988], [-0.198, 5.794, 17.165], [-2.25, 9.358, 17.173], [1.842, 2.259, 17.166], [1.893, 4.645, 17.913], [-0.15, 8.202, 17.925], [-2.201, 11.754, 17.926], [-0.415, 3.312, 18.674], [-2.461, 6.865, 18.676], [-4.515, 10.421, 18.676], [-2.521, 4.465, 19.419], [-4.568, 8.019, 19.428], [-0.469, 0.911, 19.42], [0.017, 5.926, 19.608], [-2.033, 9.483, 19.614], [2.065, 2.379, 19.608], [2.514, 5.002, 20.734], [0.458, 8.552, 20.744], [-1.594, 12.106, 20.744], [0.434, 3.802, 20.916], [-1.62, 7.353, 20.925], [-3.67, 10.905, 20.925], [-1.675, 4.956, 21.665], [-3.721, 8.508, 21.673], [0.38, 1.398, 21.665], [0.627, 6.294, 22.417], [-1.404, 9.846, 22.452], [2.69, 2.722, 22.417], [2.753, 5.14, 23.159], [0.693, 8.698, 23.185], [-1.349, 12.235, 23.185], [0.222, 3.679, 23.343], [-1.855, 7.216, 23.356], [-3.906, 10.77, 23.356], [-2.285, 4.594, 24.449], [-4.291, 8.178, 24.549], [-0.24, 1.051, 24.449], [-0.227, 5.774, 24.656], [-2.273, 9.344, 24.69], [1.812, 2.243, 24.656]]}}, {"contact_face": "(011)", "contact_strains_percent": [6.8, 0.9], "area_angstrom2": 49.2, "formula": "C48Ir29Si69", "electron_barrier_eV": 1.13, "hole_barrier_eV": 1.78, "interface_energy_J_per_m2": 1.01, "rough_electron_barrier_at_the_opposite_face_eV": 1.65, "k_mesh": [6, 4, 1], "largest_force_eV_per_angstrom": 0.108, "relaxation_settled": true, "thickest_mixed_layer_angstrom": 0.0, "contact_atoms": 43, "contact_atoms_over_3.6_angstrom_from_the_semiconductors": 26, "structure_from_the_learned_potential": {"lattice_angstrom": [[4.615, 2.664, 0.0], [-4.615, 7.993, 0.0], [3.072, -2.336, 34.995]], "species": ["Si", "Si", "Ir", "Ir", "Si", "Ir", "Ir", "Si", "Ir", "Ir", "Ir", "Si", "Si", "Si", "Si", "Si", "Si", "Si", "C", "C", "C", "C", "C", "C", "Si", "Si", "Si", "Si", "Si", "Si", "C", "C", "C", "C", "C", "C", "Si", "Si", "Si", "Si", "Si", "Si", "C", "C", "C", "C", "C", "C", "Si", "Si", "Si", "Si", "Si", "Si", "C", "C", "C", "C", "C", "C", "Si", "Si", "Si", "Si", "Si", "Si", "C", "C", "C", "C", "C", "C", "Si", "Si", "Si", "Si", "Si", "Si", "C", "C", "C", "C", "C", "C", "Si", "Si", "Si", "Si", "Si", "Si", "C", "C", "C", "C", "C", "C", "Si", "Si", "Si", "Si", "Si", "Si", "C", "C", "C", "C", "C", "C", "Si", "Si", "Si", "Si", "Si", "Si", "Ir", "Ir", "Ir", "Ir", "Ir", "Ir", "Si", "Si", "Si", "Si", "Ir", "Ir", "Ir", "Ir", "Ir", "Ir", "Ir", "Ir", "Si", "Si", "Si", "Si", "Ir", "Ir", "Ir", "Ir", "Ir", "Ir", "Ir", "Ir", "Si", "Si"], "cartesian_positions_angstrom": [[2.006, 5.25, -14.826], [0.288, 8.774, -14.715], [-1.711, 7.431, -14.778], [-0.214, 2.648, -14.568], [3.126, 3.528, -13.365], [0.955, 4.467, -12.84], [0.413, 7.177, -12.874], [-1.608, 6.021, -12.855], [-3.537, 7.417, -12.794], [-1.492, 9.31, -12.756], [-1.675, 3.772, -12.648], [0.852, 1.967, -12.551], [0.05, 7.132, -10.476], [1.516, 4.477, -10.445], [-1.525, 9.723, -10.442], [-3.125, 7.134, -10.423], [-1.547, 4.397, -10.374], [0.04, 1.798, -10.341], [-1.538, 6.228, -9.848], [3.077, 3.555, -9.837], [0.004, 8.871, -9.736], [1.526, 6.216, -9.712], [0.01, 3.57, -9.711], [-3.064, 8.88, -9.7], [-1.536, 6.226, -7.916], [3.074, 3.555, -7.907], [0.004, 8.878, -7.869], [1.532, 6.217, -7.854], [0.004, 3.56, -7.846], [-3.072, 8.881, -7.847], [-3.066, 5.337, -7.249], [3.076, 5.323, -7.244], [4.607, 2.666, -7.248], [-0.012, 5.339, -7.239], [-1.532, 7.986, -7.242], [1.547, 2.671, -7.238], [-3.07, 5.335, -5.356], [-1.535, 7.99, -5.353], [-1.538, 2.659, -5.353], [-0.004, 5.334, -5.351], [-0.004, 0.002, -5.356], [1.543, 2.668, -5.35], [0.002, 8.882, -4.718], [1.539, 0.888, -4.72], [1.539, 6.219, -4.72], [-1.537, 6.219, -4.71], [3.077, 3.552, -4.711], [-0.001, 3.553, -4.718], [0.0, 8.882, -2.831], [1.538, 0.888, -2.831], [1.538, 6.217, -2.831], [-1.538, 6.217, -2.831], [3.077, 3.553, -2.831], [0.0, 3.553, -2.831], [-1.538, 9.77, -2.204], [0.0, 1.776, -2.204], [0.0, 7.105, -2.204], [-3.077, 7.105, -2.204], [1.538, 4.441, -2.204], [-1.538, 4.441, -2.204], [-1.538, 9.77, -0.317], [0.0, 1.776, -0.317], [0.0, 7.105, -0.317], [-3.077, 7.105, -0.317], [1.538, 4.441, -0.317], [-1.538, 4.441, -0.317], [-3.077, 5.329, 0.307], [-1.538, 7.993, 0.307], [-1.538, 2.664, 0.307], [0.0, 5.329, 0.307], [0.0, 0.0, 0.307], [1.538, 2.664, 0.307], [-3.077, 5.329, 2.2], [-1.538, 7.993, 2.2], [-1.538, 2.664, 2.2], [0.0, 5.329, 2.2], [0.0, 0.0, 2.2], [1.538, 2.664, 2.2], [-1.538, 9.77, 2.831], [0.0, 1.776, 2.831], [0.0, 7.105, 2.831], [-3.077, 7.105, 2.831], [1.538, 4.441, 2.831], [-1.538, 4.441, 2.831], [-1.54, 9.774, 4.713], [-0.002, 1.772, 4.714], [0.004, 7.101, 4.714], [-3.075, 7.102, 4.716], [1.536, 4.438, 4.722], [-1.54, 4.439, 4.717], [-0.01, 8.878, 5.334], [1.544, 0.887, 5.344], [1.545, 6.211, 5.358], [-1.533, 6.219, 5.35], [3.076, 3.56, 5.36], [-0.009, 3.541, 5.346], [-0.012, 8.881, 7.207], [-0.006, 3.537, 7.23], [-3.069, 8.883, 7.229], [-1.529, 6.207, 7.239], [1.544, 6.216, 7.254], [3.086, 3.565, 7.256], [-4.608, 7.993, 7.819], [1.545, 2.66, 7.838], [0.006, 5.307, 7.831], [1.524, 8.0, 7.811], [-1.54, 7.988, 7.904], [-1.54, 2.672, 7.965], [-4.377, 7.737, 9.67], [1.486, 2.971, 9.691], [0.23, 5.01, 9.679], [-3.249, 5.659, 9.651], [-1.845, 7.818, 9.787], [2.867, 5.267, 9.923], [-1.362, 5.948, 11.08], [3.346, 3.306, 11.172], [1.516, 1.203, 11.212], [1.276, 6.585, 11.142], [-0.765, 3.229, 12.081], [0.844, 9.236, 12.371], [-1.104, 7.908, 12.439], [1.444, 3.836, 12.521], [-2.31, 4.67, 13.319], [0.372, 0.658, 13.465], [-0.062, 5.679, 13.458], [2.933, 2.014, 13.612], [-2.159, 7.35, 14.526], [2.48, 4.848, 14.363], [0.486, 2.738, 14.598], [0.48, 8.058, 14.858], [0.091, 0.103, 15.825], [-1.518, 4.601, 15.643], [2.881, 1.24, 15.97], [0.655, 5.635, 15.754], [-0.624, 2.357, 16.668], [-3.123, 6.009, 16.983], [2.054, 3.488, 16.701], [-0.938, 7.058, 17.076], [1.605, 0.941, 17.972], [1.719, 6.209, 17.77], [-0.255, 4.307, 18.139], [-0.28, 9.489, 18.372], [-0.903, 1.678, 18.957], [-2.321, 5.765, 19.34], [1.691, 3.032, 19.032], [-0.048, 6.977, 19.36]]}, "structure_relaxed_in_r2scan": {"lattice_angstrom": [[4.615, 2.664, 0.0], [-4.615, 7.993, 0.0], [3.075, -2.324, 34.995]], "species": ["Si", "Si", "Ir", "Ir", "Si", "Ir", "Ir", "Si", "Ir", "Ir", "Ir", "Si", "Si", "Si", "Si", "Si", "Si", "Si", "C", "C", "C", "C", "C", "C", "Si", "Si", "Si", "Si", "Si", "Si", "C", "C", "C", "C", "C", "C", "Si", "Si", "Si", "Si", "Si", "Si", "C", "C", "C", "C", "C", "C", "Si", "Si", "Si", "Si", "Si", "Si", "C", "C", "C", "C", "C", "C", "Si", "Si", "Si", "Si", "Si", "Si", "C", "C", "C", "C", "C", "C", "Si", "Si", "Si", "Si", "Si", "Si", "C", "C", "C", "C", "C", "C", "Si", "Si", "Si", "Si", "Si", "Si", "C", "C", "C", "C", "C", "C", "Si", "Si", "Si", "Si", "Si", "Si", "C", "C", "C", "C", "C", "C", "Si", "Si", "Si", "Si", "Si", "Si", "Ir", "Ir", "Ir", "Ir", "Ir", "Ir", "Si", "Si", "Si", "Si", "Ir", "Ir", "Ir", "Ir", "Ir", "Ir", "Ir", "Ir", "Si", "Si", "Si", "Si", "Ir", "Ir", "Ir", "Ir", "Ir", "Ir", "Ir", "Ir", "Si", "Si"], "cartesian_positions_angstrom": [[2.027, 5.207, -14.857], [0.256, 8.766, -14.707], [-1.718, 7.435, -14.754], [-0.231, 2.618, -14.55], [3.106, 3.51, -13.383], [0.944, 4.497, -12.864], [0.414, 7.166, -12.824], [-1.615, 6.068, -12.804], [-3.571, 7.4, -12.777], [-1.539, 9.318, -12.745], [-1.678, 3.835, -12.666], [0.812, 1.931, -12.545], [0.046, 7.134, -10.452], [1.521, 4.478, -10.447], [-1.525, 9.724, -10.429], [-3.114, 7.129, -10.408], [-1.547, 4.4, -10.384], [0.041, 1.793, -10.335], [-1.534, 6.227, -9.843], [3.072, 3.553, -9.842], [0.008, 8.875, -9.735], [1.532, 6.215, -9.72], [0.01, 3.573, -9.733], [-3.06, 8.876, -9.702], [-1.535, 6.223, -7.902], [3.075, 3.554, -7.907], [0.006, 8.876, -7.863], [1.538, 6.216, -7.854], [0.006, 3.565, -7.853], [-3.068, 8.876, -7.846], [-3.064, 5.333, -7.245], [3.082, 5.324, -7.248], [4.609, 2.666, -7.25], [-0.006, 5.338, -7.238], [-1.53, 7.986, -7.237], [1.545, 2.67, -7.245], [-3.069, 5.333, -5.352], [-1.533, 7.988, -5.349], [-1.535, 2.661, -5.354], [-0.003, 5.334, -5.348], [-0.003, 0.001, -5.355], [1.545, 2.668, -5.352], [0.003, 8.882, -4.718], [1.54, 0.888, -4.721], [1.541, 6.218, -4.72], [-1.537, 6.218, -4.71], [3.079, 3.553, -4.714], [0.003, 3.553, -4.72], [0.0, 8.882, -2.831], [1.538, 0.888, -2.831], [1.538, 6.217, -2.831], [-1.538, 6.217, -2.831], [3.077, 3.553, -2.831], [0.0, 3.553, -2.831], [-1.538, 9.77, -2.204], [0.0, 1.776, -2.204], [0.0, 7.105, -2.204], [-3.077, 7.105, -2.204], [1.538, 4.441, -2.204], [-1.538, 4.441, -2.204], [-1.538, 9.77, -0.317], [0.0, 1.776, -0.317], [0.0, 7.105, -0.317], [-3.077, 7.105, -0.317], [1.538, 4.441, -0.317], [-1.538, 4.441, -0.317], [-3.077, 5.329, 0.307], [-1.538, 7.993, 0.307], [-1.538, 2.664, 0.307], [0.0, 5.329, 0.307], [0.0, 0.0, 0.307], [1.538, 2.664, 0.307], [-3.077, 5.329, 2.2], [-1.538, 7.993, 2.2], [-1.538, 2.664, 2.2], [0.0, 5.329, 2.2], [0.0, 0.0, 2.2], [1.538, 2.664, 2.2], [-1.538, 9.77, 2.831], [0.0, 1.776, 2.831], [0.0, 7.105, 2.831], [-3.077, 7.105, 2.831], [1.538, 4.441, 2.831], [-1.538, 4.441, 2.831], [-1.542, 9.776, 4.714], [-0.003, 1.772, 4.716], [0.002, 7.102, 4.714], [-3.075, 7.104, 4.716], [1.535, 4.44, 4.722], [-1.54, 4.439, 4.717], [-0.012, 8.88, 5.328], [1.543, 0.888, 5.344], [1.544, 6.213, 5.352], [-1.533, 6.22, 5.346], [3.074, 3.562, 5.359], [-0.011, 3.541, 5.346], [-0.01, 8.886, 7.2], [-0.005, 3.543, 7.23], [-3.071, 8.887, 7.229], [-1.528, 6.209, 7.235], [1.543, 6.219, 7.246], [3.083, 3.568, 7.257], [-4.61, 7.998, 7.817], [1.547, 2.664, 7.839], [0.01, 5.313, 7.83], [1.528, 8.003, 7.795], [-1.541, 7.991, 7.9], [-1.543, 2.678, 7.963], [-4.39, 7.742, 9.668], [1.47, 2.962, 9.693], [0.219, 5.019, 9.678], [-3.234, 5.67, 9.628], [-1.827, 7.835, 9.782], [2.85, 5.266, 9.911], [-1.363, 5.964, 11.074], [3.335, 3.335, 11.155], [1.5, 1.186, 11.203], [1.283, 6.614, 11.126], [-0.778, 3.219, 12.091], [0.911, 9.203, 12.457], [-1.003, 7.84, 12.527], [1.429, 3.802, 12.525], [-2.298, 4.681, 13.321], [0.362, 0.665, 13.435], [-0.042, 5.656, 13.469], [2.946, 1.964, 13.571], [-2.173, 7.362, 14.602], [2.471, 4.812, 14.374], [0.499, 2.736, 14.594], [0.467, 8.035, 14.894], [0.071, 0.143, 15.813], [-1.521, 4.584, 15.647], [2.893, 1.268, 15.964], [0.644, 5.588, 15.767], [-0.65, 2.369, 16.675], [-3.094, 6.06, 16.948], [2.052, 3.474, 16.722], [-0.915, 7.052, 17.115], [1.621, 0.947, 17.988], [1.733, 6.19, 17.766], [-0.263, 4.299, 18.157], [-0.268, 9.512, 18.338], [-0.9, 1.68, 18.981], [-2.407, 5.733, 19.33], [1.689, 3.059, 19.026], [0.006, 7.042, 19.363]]}}], "notes_on_the_results": {"notes": ["the search could add or remove atoms at the chemical potentials given, as if from a reservoir, and the interface energy includes what that gained; had the two crystals been their only source, with pure elements left over, the same cells would give 1.51 J/m², or less if those elements reacted in turn"]}, "run_times": ["structure search with the learned potential PET-MAD, 2 runs (146 to 224 atoms): 895 to 981 s each on 16 vCPUs (AMD EPYC).", "r²SCAN relaxation in our DFT code, 2 runs (146 to 224 atoms): 90 to 734 s each on 16 vCPUs (AMD EPYC, Intel Xeon).", "r²SCAN single point in our DFT code (224 atoms): 2,426 s on 16 vCPUs (AMD EPYC).", "r²SCAN single point in our DFT code (146 atoms): 129 s on 16 vCPUs (AMD EPYC)."]}